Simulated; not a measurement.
{"formula": "C2O2Cl2", "space_group": "Pbca", "property": "orbital make-up of the electronic states", "method": {"name": "r²SCAN+rVV10, with Löwdin's projections of the states", "program": "our DFT code", "known_error": "In our tests on 61 crystals, our DFT code and VASP agreed within 0.05 eV on a centre and 1 point on a share nine times in ten, but another choice of orbitals often changes a share by 10 to 60% of itself, and typically moves a centre by 0.1 eV, or by 0.3 for an early metal's d and 0.7 for a metal's p."}, "notes": ["Our DFT code projects the states on free atoms' orbitals, made orthogonal by Löwdin's method, and our own script averages over energy, so counts and shares are approximate.", "A shell's centre is the mean energy of the middle 80% of its filled states, over all its element's atoms, and its marks are the means around their 10% and 90% points. Its count includes its share of the bonds, so a formally empty shell has one too.", "Energies are from the valence-band top, and states are counted down to −12 eV. A shell may have gaps between its marks, so its centre is a mean and needn't be a level. Weight in a distant band can pull a mark far out, and the centre too.", "The shares of the highest filled and the lowest empty state are means over any states that are degenerate with them. Those within 0.3 eV can differ, since a flatter band nearby can outweigh that state.", "The rest of the states lies in shells that aren't named, such as most elements' outer s, or in no orbital, as between the atoms.", "The remaining notes are on the crystal's structure and ground state.", "In a crystal of molecules, the gap in r²SCAN+rVV10 was typically 35 to 45% narrower than by G₀W₀ in our tests."], "caution": "Some of these results are doubtful; see the notes after them.", "structure": {"cell": {"a": 6.029, "b": 5.856, "c": 11.811}, "sites": [["C", "8c", 0.0213, 0.0684, 0.055], ["O", "8c", 0.1183, 0.2445, 0.0593], ["Cl", "8c", 0.0902, 0.0688, 0.8277]], "relaxed_in": "r²SCAN+rVV10", "starting_structure": "a calculated one from the Materials Cloud three-dimensional crystals database, as copied in the data set Massive Atomic Diversity"}, "values": {"filled_shells": {"C 2p": {"electrons_per_atom": 2.0, "centre_eV": -6.06, "lower_mark_eV": -10.8, "upper_mark_eV": -3.2}, "O 2p": {"electrons_per_atom": 4.5, "centre_eV": -3.62, "lower_mark_eV": -6.5, "upper_mark_eV": -0.3}, "Cl 3p": {"electrons_per_atom": 5.0, "centre_eV": -2.03, "lower_mark_eV": -6.3, "upper_mark_eV": -0.6}}, "shares_within_0.3_eV_of_the_valence_band_top_percent": {"O 2p": 62, "Cl 3p": 32, "C 2p": 3, "the rest": 3}, "shares_within_0.3_eV_of_the_conduction_band_bottom_percent": {"C 2p": 45, "O 2p": 39, "Cl 3p": 12, "the rest": 4}, "shares_of_the_highest_filled_state_percent": {"O 2p": 67, "Cl 3p": 23, "C 2p": 5, "the rest": 4}, "shares_of_the_lowest_empty_state_percent": {"C 2p": 46, "O 2p": 39, "Cl 3p": 11, "the rest": 4}}, "ground_state": {"method": "r²SCAN+rVV10", "program": "our DFT code", "energy_above_hull_meV_per_atom": 167, "magnetic_order": "none"}, "notes_on_the_results": {"notes": ["What a shell has below the lowest energy that is counted, as in the 2s bands of N, O and F, is left out, so its count can be short. That limit may run through a band here, so the marks and centres of C 2p may depend on it."]}, "run_times": {"this_property": ["Our DFT code, r²SCAN+rVV10 single point with density of states (24 atoms, 60 k-points, 450-point k-mesh for the density of states): 20 s on 16 vCPUs (AMD EPYC)."]}}